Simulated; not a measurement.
{"formula": "Zr6Zn5Ga", "space_group": "Immm", "property": "orbital make-up of the electronic states", "method": {"name": "r²SCAN, with Löwdin's projections of the states", "program": "our DFT code", "known_error": "In our tests on 61 crystals, our DFT code and VASP agreed within 0.05 eV on a centre and 1 point on a share nine times in ten, but another choice of orbitals often changes a share by 10 to 60% of itself, and typically moves a centre by 0.1 eV, or by 0.3 for an early metal's d and 0.7 for a metal's p."}, "notes": ["Our DFT code projects the states on free atoms' orbitals, made orthogonal by Löwdin's method, and our own script averages over energy, so counts and shares are approximate.", "A shell's centre is the mean energy of the middle 80% of its filled states, over all its element's atoms, and its marks are the means around their 10% and 90% points. Its count includes its share of the bonds, so a formally empty shell has one too.", "In our tests against measurement (in arXiv:1505.05245 and arXiv:2007.11150), r²SCAN put the d states of Zn and Cd 1.6 to 3.2 eV too high.", "Energies are from the Fermi level, and states are counted down to −17 eV. A shell may have gaps between its marks, so its centre is a mean and needn't be a level. Weight in a distant band can pull a mark far out, and the centre too.", "Densities of states are of both spins, and are converged to about 5%, except beside narrow peaks and in dips. Those at the Fermi level are averaged over about 0.1 eV, so beside a steep edge they take in its tail.", "The rest of the states lies in shells that aren't named, such as most elements' outer s, or in no orbital, as between the atoms. Most metals' empty p shells aren't projected on, so their neighbours' counts and shares take in part of that weight."], "values": {"filled_shells": {"Zr 4d": {"electrons_per_atom": 3.4, "centre_eV": -2.01, "lower_mark_eV": -5.4, "upper_mark_eV": -0.6}, "Zn 3d": {"electrons_per_atom": 9.9, "centre_eV": -7.57, "lower_mark_eV": -7.7, "upper_mark_eV": -7.4}, "Ga 4s": {"electrons_per_atom": 1.2, "centre_eV": -7.04, "lower_mark_eV": -8.3, "upper_mark_eV": -4.6}, "Ga 4p": {"electrons_per_atom": 2.7, "centre_eV": -2.69, "lower_mark_eV": -5.6, "upper_mark_eV": -1.0}}, "states_at_the_fermi_level_per_eV_per_atom": 0.53, "mean_states_per_eV_per_atom_in_ranges_from_the_fermi_level": {"−1.5 to 0 eV": 0.67, "−0.3 to 0 eV": 0.26, "0 to 0.3 eV": 0.81, "0 to 1.5 eV": 0.84}, "shares_at_the_fermi_level_percent": {"Zr 4d": 83, "Ga 4p": 3, "Zn 3d": 1, "the rest": 13}, "states_at_the_fermi_level_per_eV_per_atom_of_its_element": {"Zr 4d": 0.88, "Zn 3d": 0.012, "Ga 4s": 0.027, "Ga 4p": 0.19}}, "structure": {"cell": {"a": 4.694, "b": 6.688, "c": 14.083}, "sites": [["Zr", "4g", 0, 0.2491, 0], ["Zr", "8l", 0, 0.2504, 0.3334], ["Zn", "2b", 0, 0.5, 0.5], ["Zn", "4i", 0, 0, 0.1671], ["Zn", "4j", 0.5, 0, 0.3302], ["Ga", "2c", 0.5, 0.5, 0]], "relaxed_in": "r²SCAN", "starting_structure": "a calculated one from the Alexandria database"}, "ground_state": {"method": "r²SCAN", "program": "our DFT code", "energy_above_hull_meV_per_atom": 34, "magnetic_order": "none"}, "notes_on_the_results": {"notes": ["Within 1.5 eV of the Fermi level the density of states, per eV and atom and averaged over about 0.1 eV, is highest (1.17) at −0.95 eV. It stays above half of that from −1.43 to −0.63 eV. Within 1.5 eV of the Fermi level it is lowest (0.14) at −0.25 eV."]}, "run_times": {"this_property": ["Our DFT code, r²SCAN single point with density of states (12 atoms, 8×8×8 k-mesh, 15×15×15 k-mesh for the density of states): 55 s on 16 vCPUs (AMD EPYC)."]}}